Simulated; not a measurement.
{"formula": "YZr2N3", "space_group": "I4/mmm", "property": "relaxed structure and formation energy", "method": {"name": "r²SCAN", "program": "dft", "known_error": "On compounds other than oxides and halides in our tests, it missed measured formation enthalpies by 0.06 eV per atom and volumes by 1.6% on average. Its competing phases and elements may have used any of our builds. Put on one zero, their energies agreed within 0.13 meV per atom in nine of ten, but about one magnetic run in fifty ended in another state."}, "notes": ["A learned potential took the relaxation's first steps, and DFT finished it. No distortion of lower symmetry was looked for, except any that an order of spins or orbitals brings, so the crystal may be unstable against one.", "The hull is built from a list of measured and predicted phases of these elements, in the same method. Most of those were relaxed by a learned potential and then loosely by DFT, which in a few left the potential's cell as it was.", "In our tests the cohesive energies of 22 transition metals missed by 0.4 eV per atom on average, and a compound carries its elements' errors in proportion.", "The states at the Fermi level are averaged over about 0.1 eV.", "A label such as N1 counts that element's sites, in the structure's order.", "The formation energy is relative to hcp Y (ferromagnetic in r²SCAN, unlike the real metal; the moments lower that metal by about 40 meV per Y atom), ω-Zr (lower in r²SCAN than its usual form) and N₂ molecules.", "Our list of phases has no other structure of this formula, so none was compared."], "values": {"formation_energy_eV_per_atom": -1.921, "energy_above_hull_meV_per_atom": 46, "cohesive_energy_eV_per_atom": 6.9, "band_gap_eV": 0.0, "states_at_fermi_level_per_eV_per_atom": 0.25, "unenhanced_sommerfeld_coefficient_mJ_per_K2_per_mol_of_atoms": 0.59, "density_g_per_cm3": 6.77, "volume_Å3_per_atom": 12.8, "magnetic_order": "none", "dimensions_of_bonding": 3, "is_polar": false, "nearest_neighbours_Å": {"Zr–N": 2.25, "Y–N": 2.34}, "neighbours": {"Y": "6 N (4 at 2.34 and 2 at 2.40 Å), 4 Y at 3.31 Å and 8 Zr at 3.32 Å [YN₆ octahedron]", "Zr": "6 N (1 at 2.25, 4 at 2.34 and 1 at 2.35 Å), 8 Zr (4 at 3.28 and 4 at 3.31 Å) and 4 Y at 3.32 Å [ZrN₆ octahedron]", "N1": "4 Y at 2.34 Å and 2 Zr at 2.35 Å", "N2": "5 Zr (1 at 2.25 and 4 at 2.34 Å) and 1 Y at 2.40 Å"}, "lowest_mixture_of_other_formulas": [{"formula": "YZrN2", "space_group": "R-3m", "share_of_atoms": 0.667, "formation_energy_eV_per_atom": -1.974, "structure_is_from": "Alexandria"}, {"formula": "ZrN", "space_group": "P6_3/mmc", "share_of_atoms": 0.333, "formation_energy_eV_per_atom": -1.953, "structure_is_from": "our own calculations"}], "energy_above_that_mixture_meV_per_atom": 46}, "structure": {"cell": {"a": 3.313, "c": 13.997}, "sites": [["Y", "2a", 0, 0, 0], ["Zr", "4e", 0, 0, 0.332], ["N", "2b", 0, 0, 0.5], ["N", "4e", 0, 0, 0.1712]], "relaxed_in": "r²SCAN", "before_relaxation": {"source": "a calculated one from the Alexandria database", "space_group": "I4/mmm", "cell": {"a": 3.328, "c": 14.119}, "sites": [["Y", "2a", 0, 0, 0], ["Zr", "4e", 0, 0, 0.3321], ["N", "2b", 0, 0, 0.5], ["N", "4e", 0, 0, 0.1703]]}}, "notes_on_the_results": {"notes": ["Through its 6 N, Y shares edges with 4 Y and 8 Zr, and corners with 4 Y (Y–N–Y 180°) and 2 Zr. Through its 6 N, Zr shares edges with 4 Y and 8 Zr, and corners with 1 Y and 5 Zr (Zr–N–Zr 178 to 180°).", "The ZrN in the mixture lies 16 meV per atom below a measured form, which is in space group Fm-3m (COD 1538058).", "No lower state came from starting with parallel spins."]}, "run_times": {"relaxation_and_ground_state": ["The learned potential PET-MAD, first guess at the structure, which DFT may not use (6 atoms): 11 s on 4 vCPUs (AMD EPYC).", "r²SCAN single point, 5 runs (6 atoms): from 5 s (147 k-points, spin-polarised) to 8 s (1,125 k-points) on 4 vCPUs (AMD EPYC), summing to 34 s.", "r²SCAN relaxation (6 atoms, 512 k-points, 6 steps): 10 s on 4 vCPUs (AMD EPYC).", "r²SCAN relaxation (6 atoms, 1,125 k-points, 4 steps): 5 s on 16 vCPUs (AMD EPYC).", "r²SCAN single point with band energies (6 atoms, 576 k-points, bands at 255 k-points): 10 s on 4 vCPUs (Intel Xeon).", "Together these used 5.7 vCPU-minutes."]}}